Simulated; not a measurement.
{"formula": "In2AsP", "space_group": "R3m", "property": "vacancy", "of": {"defect": "In vacancy", "site": ["In", "3a", 0, 0, 0], "ends_as": "As on In's site beside a vacancy of As", "charge": 0}, "method": {"name": "r²SCAN+rVV10 supercell, relaxed in a fixed cell", "program": "dft", "known_error": "In 25 pure metals the vacancy's energy was 0.3 eV from the measured one on average and up to 1.1 eV off, and five vacancies other than O's in compounds with a gap were 0.2 to 1.1 eV too low; no alloy or metallic compound was checked, and of magnetic compounds only two oxides, whose O vacancies were 0.3 and 0.9 eV too high."}, "notes": ["It is in a supercell of 64 atoms that repeats every 12.0 Å.", "In the compound the chemical potential of In is at most its element's, and wherever it is lower, the vacancy costs less by as much.", "This functional tends to spread electrons that may really be localised, with a distortion and a deep level, and no starting structure was made to localise a single one.", "Only the neutral defect was calculated, though in a crystal with a gap a charged one may cost less.", "An element's sites are numbered in the order in which the structure lists them."], "caution": "Some of these results are doubtful; see the notes after them.", "values": {"formation_energy_with_its_atom_put_in_its_element_eV": 3.4, "the_same_with_no_atom_moved_eV": 4.36, "element_as": "fcc In (space group Fm-3m)", "change_of_net_moment_muB": 0.9}, "structure": {"cell": {"a": 4.23, "c": 20.728}, "sites": [["In", "3a", 0, 0, 0], ["In", "3a", 0, 0, 0.4955], ["As", "3a", 0, 0, 0.6224], ["P", "3a", 0, 0, 0.1231]], "relaxed_in": "r²SCAN+rVV10", "starting_structure": "a calculated one from the Alexandria database"}, "ground_state": {"method": "r²SCAN+rVV10", "program": "dft", "energy_above_hull_meV_per_atom": 6, "magnetic_order": "none"}, "notes_on_the_results": {"notes": ["Of the sites that DFT relaxed, the cheapest is In1.", "Relaxing moves the nearest atoms: 1 P by 0.19 Å inwards; 3 As by 0.16 to 2.49 Å inwards. One As atom moves into the empty site and leaves its own, so the defect is an antisite beside a vacancy of As. The distances that shorten by 0.4 Å or more, to under 3.6 Å, are 2 As–As from 4.23 to 2.50 Å, 1 As–P from 4.24 to 2.40 Å and 1 In–In from 4.23 to 3.07 Å.", "The crystal's gap in r²SCAN+rVV10 is 0.52 eV, and the vacancy leaves 1.0 electrons in the conduction band or near it. Electrons or holes crowd the band of so small a cell, and an estimate of that, 0.08 eV, has been taken off the energy. Even so, the vacancy's energy can lie 0.5 eV from a lone one's.", "A learned potential (PET-OMat) gave DFT its first guesses, and found no other low minimum by pushing the atoms around this vacancy. Eight further starting structures for DFT had a new bond between two of the vacancy's anions, or one anion moved into the empty site. One of the second kind gave the lowest form. Such a search can miss a still lower form. Also relaxed: In2 from a starting structure with an anion in the empty site, 0.10 eV higher (its largest move is As's 2.56 Å, its shortest new contact is As–P at 2.42 Å and its highest filled level lies about 0.7 eV above the valence band); In2 from a starting structure with an anion in the empty site, 0.46 eV higher (its largest move is P's 2.66 Å, its shortest new contact is P–P at 2.28 Å and its highest filled level lies about 0.5 eV above the valence band); In1 from a starting structure with an anion in the empty site, 0.47 eV higher (its largest move is P's 2.60 Å, its shortest new contact is As–P at 2.37 Å and its highest filled level lies about 0.5 eV above the valence band); In1 from its first guess, 0.47 eV higher; In1 from a starting structure with bonded anions, 0.73 eV higher; In2 from its first guess, 0.87 eV higher; In2 from a starting structure with bonded anions, 1.21 eV higher; In2 from a starting structure with bonded anions, 1.64 eV higher. Part of that comparison is only on the relaxation's coarser k-points.", "The remaining notes are on the crystal's structure and ground state.", "At its size, the gap in r²SCAN+rVV10 is typically 20 to 40% too narrow, by our tests, and can be under half the real one."]}, "run_times": {"this_property": ["The learned potential PET-OMat, relaxations of a supercell with a vacancy (63 atoms, 2 defect positions): 30 s on 16 vCPUs (Intel Xeon).", "r²SCAN+rVV10 relaxation in a fixed cell, 16 runs (2×2×2 k-mesh): from 36 s (63 atoms, 4 steps) to 9.8 min (63 atoms, spin-polarised, 4 steps) on 16 vCPUs, summing to 42 min.", "r²SCAN+rVV10 single point, 24 runs (63 atoms): from 22 s (2×2×2 k-mesh) to 6.9 min (2×2×2 k-mesh, spin-polarised) on 16 vCPUs, summing to 44 min.", "r²SCAN+rVV10 single point, 10 runs: from 8 s (4 atoms, 128 k-points) to 12 min (63 atoms, 2×2×2 k-mesh, spin-polarised) on 4 vCPUs, summing to 61 min.", "Together these used 27 vCPU-hours.", "Its runs, timed or not, include those on the perfect crystal, but not any shared ones behind its element's energy."]}}